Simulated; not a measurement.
{"formula": "TlFeIrO6", "space_group": "P312", "property": "magnetic ground state among collinear orders", "method": {"name": "r²SCAN+U (U = 2.5 eV on Fe)", "program": "dft", "known_error": "On oxides and halides with a U in our tests, it told rightly whether a magnet has a net moment or is an antiferromagnet in 158 of 184, missed measured ordered moments by 0.3 μB on average, and gave an order to 10 of 11 that really have none. Its competing phases and elements may have used any of our builds. Put on one zero, their energies agreed within 0.13 meV per atom in nine of ten, but about one magnetic run in fifty ended in another state."}, "notes": ["The moments are spins alone, and a site's is that within a sphere whose radius is about 0.4 of its atom's shortest bond. That holds only a third to three quarters of a 4d or 5d ion's spin.", "The values with spin–orbit coupling rest on a further run, with no atom moved and the spins started along c. All the others leave it out.", "The ground state's band edges weren't searched for again with spin–orbit coupling, so its gap with that may be too wide. The ground state's two gaps alone don't show whether spin–orbit coupling has inverted the bands.", "The magnetic orders were compared without spin–orbit coupling, which is strong on Ir, and can change which is lowest."], "caution": "Some of these results are doubtful; see the notes after them.", "structure": {"cell": {"a": 5.178, "c": 4.669}, "sites": [["Tl", "1a", 0, 0, 0], ["Fe", "1d", "1/3", "2/3", 0.5], ["Ir", "1f", "2/3", "1/3", 0.5], ["O", "6l", 0.3701, 0.0095, 0.7258]], "relaxed_in": "r²SCAN+U (U = 2.5 eV on Fe)", "starting_structure": "a calculated one from the Alexandria database"}, "values": {"magnetic_order": "antiferromagnetic", "kind_of_order_is_decided_in_this_method": true, "net_moment_μB_per_formula_unit": 0.0, "site_moments_μB": {"Fe": [3.92, -3.92], "Ir": [0.98, -0.98], "O": [0.23, -0.23, 0.2, -0.2, 0.09, -0.09]}, "with_spin_orbit": {"sizes_of_spin_moments_μB": {"Fe": 3.91, "Ir": 0.9, "O": {"from": 0.05, "to": 0.22}}}, "without_it_on_the_same_k_points": {"sizes_of_spin_moments_μB": {"Fe": 3.92, "Ir": 0.98, "O": {"from": 0.06, "to": 0.23}}}, "list_of_orders": [{"order": "the ground state's order (spins opposed in 2/3 of the Fe–Ir pairs at 2.99 Å and half of the Fe–Fe pairs at 4.71 Å)", "energy_meV_per_magnetic_atom": -93}, {"order": "spins opposed in 1/3 of the Fe–Ir pairs at 2.99 Å and all of the Fe–Fe pairs at 4.71 Å", "energy_meV_per_magnetic_atom": -93}, {"order": "spins opposed in 2/3 of the Fe–Ir pairs at 2.99 Å and all of the Fe–Fe pairs at 4.71 Å", "energy_meV_per_magnetic_atom": -90}, {"order": "spins opposed in all of the Fe–Ir pairs at 2.99 Å and all of the Fe–Fe pairs at 4.71 Å", "energy_meV_per_magnetic_atom": -82}, {"order": "Fe opposed to Ir (spins opposed in all of the Fe–Ir pairs at 2.99 Å and none of the Fe–Fe pairs at 4.71 Å)", "energy_meV_per_magnetic_atom": -79}, {"order": "parallel spins", "energy_meV_per_magnetic_atom": 0}]}, "ground_state": {"method": "r²SCAN+U", "program": "dft", "energy_above_hull_meV_per_atom": 64}, "notes_on_the_results": {"notes": ["By their coarse meshes of k-points, the list's energies can be several meV off.", "Spins are opposed in 2/3 of the Fe–Ir pairs at 2.99 Å.", "This is the lowest state found from 15 collinear starts. The list's distances and energies, per Fe or Ir atom, are from rougher runs with fewer k-points, on the structure relaxed from parallel spins. With the two compared states relaxed and with the full k-points, this state lies 99 meV per Fe or Ir atom below parallel spins. The list leaves out further states, from −88 up.", "In its magnetic order, a distortion shifts atoms by up to 0.02 Å, which is averaged out in the structure that is given.", "The electrons with a U may settle in several states, and this is the lowest that a search found in this cell.", "The crystal has moments on Ir, which has no U, and in our tests on such compounds so narrow a gap in r²SCAN+U was typically a seventh of HSE06's."]}}